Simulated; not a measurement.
{"formula": "FeGa2VO6", "space_group": "C2/c", "property": "altermagnetism and spin splitting", "method": {"name": "r²SCAN+U (U = 2.5 eV on Fe and 1 eV on V)", "program": "dft", "known_error": "Its classing of a given order agreed with a second analysis for all 137 antiferromagnets in our tests, so it is as sure as the calculated order and structure."}, "notes": ["These values belong to the calculated collinear order, which may well not be the real one, and another order would have others.", "In the calculated order, spins are parallel out to 3.15 Å, and opposed in all of the Fe–V pairs at 4.96 Å and in none of the V–V pairs at 5.01 Å. The real crystal's pattern can be another.", "The remaining notes are on the crystal's structure and ground state.", "In our tests on oxides, the gap in r²SCAN with a U missed measured ones by 0.5 eV on average, and was about as often too wide as too narrow.", "r²SCAN+U can choose the wrong magnetic order, or give one to a crystal that really has none."], "caution": "The crystal's structure or ground state is in some doubt; see the notes after the results.", "structure": {"cell": {"a": 9.542, "b": 9.007, "c": 5.172, "beta": 99.07}, "sites": [["Fe", "4e", 0, 0.0876, 0.25], ["Ga", "8f", 0.1884, 0.4087, 0.303], ["V", "4e", 0, 0.7384, 0.25], ["O", "8f", 0.1009, 0.2643, 0.084], ["O", "8f", 0.1164, 0.0982, 0.6418], ["O", "8f", 0.1345, 0.4141, 0.6315]], "relaxed_in": "r²SCAN+U (U = 2.5 eV on Fe and 1 eV on V)", "starting_structure": "a calculated one from the Alexandria database"}, "values": {"is_altermagnet": false, "largest_spin_moment_within_a_sphere_μB": 3.48}, "ground_state": {"method": "r²SCAN+U", "program": "dft", "energy_above_hull_meV_per_atom": 43, "magnetic_order": "antiferromagnetic", "kind_of_order_is_decided_in_this_method": false}, "notes_on_the_results": {"notes": ["It isn't an altermagnet, since a translation takes one spin's atoms to the other's, which makes the two spins' bands the same at every k-point. None of the orders that were searched is one.", "The remaining notes are on the crystal's structure and ground state.", "The magnetic order is undecided, since the lowest states are too close to rank with confidence.", "The gap depends on the order: in r²SCAN+U and on the same k-points, another state, with a net moment of 5.0 μB per formula unit, has a gap that is 0.09 eV narrower."]}}